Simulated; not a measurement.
{"formula": "C14H12CoN8", "space_group": "P-1", "property": "magnetic ground state among collinear orders", "method": {"name": "r²SCAN+rVV10", "program": "dft", "known_error": "On insulators without a U in our tests, it told rightly whether a magnet has a net moment or is an antiferromagnet in 124 of 135, missed measured ordered moments by 0.4 μB on average, and gave an order to 9 of 22 that really have none. Its competing phases and elements may have used any of our builds. Put on one zero, their energies agreed within 0.13 meV per atom in nine of ten, but about one magnetic run in fifty ended in another state."}, "notes": ["The moments are spins alone, and a site's is that within a sphere whose radius is about 0.4 of its atom's shortest bond.", "A label such as N5 counts that element's sites, in the structure's order.", "r²SCAN makes azides too stable beside N₂. So an azide can seem stable though the real one would release energy by giving off N₂.", "Without a U, the gap in r²SCAN+rVV10 of a compound with moments on an open d shell can be several times too narrow."], "caution": "Some of these results are doubtful; see the notes after them.", "values": {"magnetic_order": "ferromagnetic", "kind_of_order_is_decided_in_this_method": false, "net_moment_μB_per_formula_unit": 3.0, "magnetisation_T": 0.1, "site_moments_μB": {"Co": 2.4, "N5": 0.04, "N6": 0.05, "N7": 0.03, "N8": 0.04}, "list_of_orders": [{"order": "spins opposed in none of the Co–Co pairs at 3.29 Å, none at 7.24 Å, all at 7.83 Å and none at 8.06 Å", "energy_meV_per_magnetic_atom": 0.0}, {"order": "spins opposed in none of the Co–Co pairs at 3.29 Å, none at 7.24 Å, all at 7.83 Å and all at 8.06 Å", "energy_meV_per_magnetic_atom": 0.0}, {"order": "parallel spins", "energy_meV_per_magnetic_atom": 0}, {"order": "spins opposed in none of the Co–Co pairs at 3.29 Å, all at 7.24 Å, all at 7.83 Å and none at 8.06 Å", "energy_meV_per_magnetic_atom": 0.0}, {"order": "spins opposed in all of the Co–Co pairs at 3.29 Å, none at 7.24 Å, all at 7.83 Å and all at 8.06 Å", "energy_meV_per_magnetic_atom": 15.3}]}, "structure": {"cell": {"a": 9.368, "b": 9.346, "c": 9.542, "alpha": 60.45, "beta": 67.83, "gamma": 75.65}, "sites": [["Co", "2i", 0.1088, 0.3297, 0.075], ["C", "2i", 0.1197, 0.4058, 0.376], ["C", "2i", 0.1493, 0.1728, 0.8078], ["C", "2i", 0.2755, 0.3653, 0.2765], ["C", "2i", 0.2826, 0.8037, 0.1215], ["C", "2i", 0.2898, 0.7573, 0.0041], ["C", "2i", 0.3006, 0.1815, 0.82], ["C", "2i", 0.4073, 0.3664, 0.3124], ["C", "2i", 0.4202, 0.8098, 0.1483], ["C", "2i", 0.4214, 0.8652, 0.2607], ["C", "2i", 0.4281, 0.2868, 0.0663], ["C", "2i", 0.4345, 0.7137, 0.9057], ["C", "2i", 0.4355, 0.2376, 0.944], ["C", "2i", 0.4399, 0.1305, 0.7242], ["C", "2i", 0.4487, 0.6723, 0.778], ["N", "2i", 0.0281, 0.1093, 0.224], ["N", "2i", 0.098, 0.9234, 0.677], ["N", "2i", 0.0933, 0.5344, 0.851], ["N", "2i", 0.177, 0.5528, 0.7121], ["N", "2i", 0.2179, 0.9634, 0.5797], ["N", "2i", 0.2565, 0.5663, 0.5814], ["N", "2i", 0.286, 0.328, 0.1544], ["N", "2i", 0.2994, 0.234, 0.9273], ["H", "2i", 0.0619, 0.5116, 0.2927], ["H", "2i", 0.0653, 0.2698, 0.8287], ["H", "2i", 0.0474, 0.3021, 0.4416], ["H", "2i", 0.1299, 0.4364, 0.4678], ["H", "2i", 0.1022, 0.055, 0.9058], ["H", "2i", 0.1633, 0.1796, 0.6862], ["H", "2i", 0.1733, 0.8424, 0.1932], ["H", "2i", 0.186, 0.7552, 0.9801], ["H", "2i", 0.3139, 0.9053, 0.3333], ["H", "2i", 0.3462, 0.6739, 0.7508], ["H", "2i", 0.3931, 0.3998, 0.411], ["H", "2i", 0.4351, 0.0867, 0.64]], "relaxed_in": "r²SCAN+rVV10", "starting_structure": "a measured one from the Crystallography Open Database"}, "ground_state": {"method": "r²SCAN+rVV10", "program": "dft", "energy_above_hull_meV_per_atom": 241}, "notes_on_the_results": {"notes": ["By their coarse meshes of k-points, the list's energies can be several meV off.", "Its volume ends 6% smaller than in the measured structure from which it began. The calculation leaves out thermal and zero-point expansion.", "The magnetic order is undecided, since the lowest states are too close to rank with confidence. One of them has opposed spins and no net moment, and the values are for another.", "This is the lowest state found from 17 collinear starts. The list's distances and energies, per Co, are from rougher runs with fewer k-points, on the structure relaxed from parallel spins. With the full k-points, and relaxed only where that promised a gain, the best other state lies within 0.1 meV per Co of it. The list leaves out further states, from 0.0 up."]}}